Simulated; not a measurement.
{"material": "amorphous Si₀.₇La₀.₃O₁.₈₅ on GaN", "family": "amorphous insulators on GaN and silicon carbide", "design": {"channel": "GaN", "host": "Si", "guest": "La", "share": 0.3, "nitrogen": 0}, "what": "one periodic stack of amorphous Si₀.₇La₀.₃O₁.₈₅ and GaN(0001), with two interfaces", "formula": "Ga120La12H18N120O83Si28", "method": "Quenched from the melt with the learned potential PET-MAD, and partly relaxed in r²SCAN with the channel's inner planes held. The barriers use this stack's line-up, HSE06 edges for the channel, and dielectric-dependent PBE0 edges for the vibrating glass. The channel is two mirrored halves, whose backs are capped with hydrogen and face each other across a gap.", "check_against_measurements": {"summary": "Barriers for holes were compared with 18 photoemission values from three groups, mostly of simple oxides on GaN. A change of insulator within one group's values was 0.63 eV off, against 1.03 eV for predicting no change, but among the metal oxides alone it was hardly better than predicting no change. Barriers for electrons failed the same check (1.6 eV off, no better than no change), and oxynitrides, the interface's own dipole and the other properties are unchecked.", "properties": {"barrier for holes": {"bar": "missed, with an error in a change of 0.63 eV, where 0.5 was allowed and predicting no change gives 1.03", "least_change_taken_as_resolved": "0.65 eV"}}, "failed": {"barrier for electrons": "an error in a change of 1.63 eV, against a bar of 0.50 and 1.60 for predicting no change"}}, "known_limit": "Against 12 measured cases on GaN and SiC, ten of this method's conduction edges were within about 0.8 eV, as often high as low. MgO's was about 3 eV too low, and that of an oxide of Al and Ti 1.5 eV too high. So a change in the barrier for electrons between insulators was no better than predicting none.", "caveats": ["By our own rule, a cell is partly crystallised if its cations' strongest Bragg peak is over half a perfect crystal's. Glassy ones have 0.15 to 0.4 of it, and some lie between.", "The hybrid's gaps of these glasses can miss those of real films by about 2 eV either way. Silica's is 9.9 eV against a measured 8.9 (Afanas'ev and Stesmans, 2000), and MgO's barriers on GaN are 2.3 eV for holes and 0.1 for electrons, against a measured 1.2 and 2.8 (Supardan and colleagues, 2019)."], "against_photoemission": "This very pair wasn't compared. In the check's SiO₂ on GaN, the barrier for holes is within 0.1 eV of the median of 2 series of measurements (whose values span 1.2 eV). This design may miss by another amount.", "quench_ps": 13.8, "partly_crystallised": false, "strongest_bragg_peak_of_the_cations": 0.178, "barriers_ev": {"electrons": 2.835, "holes": 1.916}, "r2scan_gap_at_one_k_point_ev": 2.199, "largest_force_left_ev_angstrom": 0.097, "structure_from_learned_potential": {"lattice_angstrom": [[9.567, 5.524, 0.0], [-9.567, 5.524, 0.0], [0.0, 0.0, 48.307]], "sites_fractional": [["Ga", 0.9989, 0.4979, 0.5794], ["Ga", 0.1686, 0.8257, 0.5806], ["Ga", 0.0108, 0.003, 0.5835], ["Ga", 0.1765, 0.3572, 0.5808], ["Ga", 0.3203, 0.6493, 0.5804], ["Ga", 0.3376, 0.1704, 0.5771], ["Ga", 0.5004, 0.4964, 0.5807], ["Ga", 0.6569, 0.8279, 0.5835], ["Ga", 0.497, 0.9988, 0.5803], ["Ga", 0.669, 0.3307, 0.5782], ["Ga", 0.8335, 0.6664, 0.5799], ["Ga", 0.8372, 0.1614, 0.5825], ["N", 0.163, 0.661, 0.5657], ["N", 0.3293, 0.9985, 0.5667], ["N", 0.1688, 0.1776, 0.5692], ["N", 0.3448, 0.5022, 0.5644], ["N", 0.4902, 0.8264, 0.5686], ["N", 0.5044, 0.3339, 0.566], ["N", 0.6653, 0.6669, 0.5688], ["N", 0.8343, 0.9917, 0.5702], ["N", 0.67, 0.1611, 0.568], ["N", 0.8342, 0.5001, 0.5656], ["N", 0.0043, 0.8345, 0.5687], ["N", 0.9977, 0.3294, 0.5678], ["Ga", 0.1663, 0.666, 0.5263], ["Ga", 0.3326, 0.999, 0.5266], ["Ga", 0.1658, 0.1684, 0.5277], ["Ga", 0.3347, 0.5002, 0.5257], ["Ga", 0.4985, 0.8315, 0.5279], ["Ga", 0.501, 0.3346, 0.5262], ["Ga", 0.6659, 0.6668, 0.5278], ["Ga", 0.8333, 0.9981, 0.5285], ["Ga", 0.6677, 0.1657, 0.5273], ["Ga", 0.834, 0.5005, 0.5263], ["Ga", 0.0009, 0.8337, 0.5277], ["Ga", 0.9994, 0.3326, 0.5273], ["N", 0.0, 0.5, 0.5138], ["N", 0.1667, 0.8333, 0.5138], ["N", 0.0, 0.0, 0.5138], ["N", 0.1667, 0.3333, 0.5138], ["N", 0.3333, 0.6667, 0.5138], ["N", 0.3333, 0.1667, 0.5138], ["N", 0.5, 0.5, 0.5138], ["N", 0.6667, 0.8333, 0.5138], ["N", 0.5, 0.0, 0.5138], ["N", 0.6667, 0.3333, 0.5138], ["N", 0.8333, 0.6667, 0.5138], ["N", 0.8333, 0.1667, 0.5138], ["Ga", 0.0, 0.5, 0.4733], ["Ga", 0.1667, 0.8333, 0.4733], ["Ga", 0.0, 0.0, 0.4733], ["Ga", 0.1667, 0.3333, 0.4733], ["Ga", 0.3333, 0.6667, 0.4733], ["Ga", 0.3333, 0.1667, 0.4733], ["Ga", 0.5, 0.5, 0.4733], ["Ga", 0.6667, 0.8333, 0.4733], ["Ga", 0.5, 0.0, 0.4733], ["Ga", 0.6667, 0.3333, 0.4733], ["Ga", 0.8333, 0.6667, 0.4733], ["Ga", 0.8333, 0.1667, 0.4733], ["N", 0.1667, 0.6667, 0.46], ["N", 0.3333, 1.0, 0.46], ["N", 0.1667, 0.1667, 0.46], ["N", 0.3333, 0.5, 0.46], ["N", 0.5, 0.8333, 0.46], ["N", 0.5, 0.3333, 0.46], ["N", 0.6667, 0.6667, 0.46], ["N", 0.8333, 1.0, 0.46], ["N", 0.6667, 0.1667, 0.46], ["N", 0.8333, 0.5, 0.46], ["N", 0.0, 0.8333, 0.46], ["N", 1.0, 0.3333, 0.46], ["Ga", 0.1667, 0.6667, 0.4195], ["Ga", 0.3333, 1.0, 0.4195], ["Ga", 0.1667, 0.1667, 0.4195], ["Ga", 0.3333, 0.5, 0.4195], ["Ga", 0.5, 0.8333, 0.4195], ["Ga", 0.5, 0.3333, 0.4195], ["Ga", 0.6667, 0.6667, 0.4195], ["Ga", 0.8333, 1.0, 0.4195], ["Ga", 0.6667, 0.1667, 0.4195], ["Ga", 0.8333, 0.5, 0.4195], ["Ga", 0.0, 0.8333, 0.4195], ["Ga", 1.0, 0.3333, 0.4195], ["N", 0.0, 0.5, 0.4063], ["N", 0.1667, 0.8333, 0.4063], ["N", 0.0, 0.0, 0.4063], ["N", 0.1667, 0.3333, 0.4063], ["N", 0.3333, 0.6667, 0.4063], ["N", 0.3333, 0.1667, 0.4063], ["N", 0.5, 0.5, 0.4063], ["N", 0.6667, 0.8333, 0.4063], ["N", 0.5, 0.0, 0.4063], ["N", 0.6667, 0.3333, 0.4063], ["N", 0.8333, 0.6667, 0.4063], ["N", 0.8333, 0.1667, 0.4063], ["Ga", 0.0, 0.5, 0.3658], ["Ga", 0.1667, 0.8333, 0.3658], ["Ga", 0.0, 0.0, 0.3658], ["Ga", 0.1667, 0.3333, 0.3658], ["Ga", 0.3333, 0.6667, 0.3658], ["Ga", 0.3333, 0.1667, 0.3658], ["Ga", 0.5, 0.5, 0.3658], ["Ga", 0.6667, 0.8333, 0.3658], ["Ga", 0.5, 0.0, 0.3658], ["Ga", 0.6667, 0.3333, 0.3658], ["Ga", 0.8333, 0.6667, 0.3658], ["Ga", 0.8333, 0.1667, 0.3658], ["N", 0.1667, 0.6667, 0.3525], ["N", 0.3333, 1.0, 0.3525], ["N", 0.1667, 0.1667, 0.3525], ["N", 0.3333, 0.5, 0.3525], ["N", 0.5, 0.8333, 0.3525], ["N", 0.5, 0.3333, 0.3525], ["N", 0.6667, 0.6667, 0.3525], ["N", 0.8333, 1.0, 0.3525], ["N", 0.6667, 0.1667, 0.3525], ["N", 0.8333, 0.5, 0.3525], ["N", 0.0, 0.8333, 0.3525], ["N", 1.0, 0.3333, 0.3525], ["H", 0.3333, 1.0, 0.3314], ["H", 0.1667, 0.1667, 0.3314], ["H", 0.3333, 0.5, 0.3314], ["H", 0.5, 0.8333, 0.3314], ["H", 0.6667, 0.6667, 0.3314], ["H", 0.6667, 0.1667, 0.3314], ["H", 0.8333, 0.5, 0.3314], ["H", 0.0, 0.8333, 0.3314], ["H", 1.0, 0.3333, 0.3314], ["Ga", 0.997, 0.4983, 0.0015], ["Ga", 0.1603, 0.8243, 0.9971], ["Ga", 0.005, 0.9974, 0.0013], ["Ga", 0.1685, 0.3285, 0.0005], ["Ga", 0.3271, 0.6593, 0.9957], ["Ga", 0.3335, 0.162, 0.0024], ["Ga", 0.4979, 0.4998, 0.0028], ["Ga", 0.6626, 0.8277, 0.0018], ["Ga", 0.5003, 0.9886, 0.9978], ["Ga", 0.661, 0.3281, 0.0026], ["Ga", 0.8306, 0.6633, 0.0027], ["Ga", 0.8321, 0.1688, 0.0007], ["N", 0.1644, 0.6624, 0.0129], ["N", 0.3322, 0.9929, 0.0113], ["N", 0.1695, 0.1655, 0.0151], ["N", 0.3291, 0.4969, 0.0131], ["N", 0.4936, 0.822, 0.0133], ["N", 0.4974, 0.3305, 0.0141], ["N", 0.6663, 0.6652, 0.0157], ["N", 0.8345, 0.0004, 0.0116], ["N", 0.6621, 0.1609, 0.0135], ["N", 0.8275, 0.4945, 0.0146], ["N", 0.9991, 0.8288, 0.0137], ["N", 0.0017, 0.3312, 0.0129], ["Ga", 0.1676, 0.6669, 0.053], ["Ga", 0.3331, 0.9976, 0.0528], ["Ga", 0.1673, 0.1673, 0.0547], ["Ga", 0.3323, 0.5009, 0.0535], ["Ga", 0.498, 0.8309, 0.0533], ["Ga", 0.4997, 0.3332, 0.0546], ["Ga", 0.6669, 0.6669, 0.055], ["Ga", 0.8336, 0.0001, 0.0534], ["Ga", 0.6654, 0.1648, 0.0539], ["Ga", 0.833, 0.4996, 0.0546], ["Ga", 0.0011, 0.8328, 0.0539], ["Ga", 0.0008, 0.3334, 0.0537], ["N", 0.0, 0.5, 0.067], ["N", 0.1667, 0.8333, 0.067], ["N", 0.0, 0.0, 0.067], ["N", 0.1667, 0.3333, 0.067], ["N", 0.3333, 0.6667, 0.067], ["N", 0.3333, 0.1667, 0.067], ["N", 0.5, 0.5, 0.067], ["N", 0.6667, 0.8333, 0.067], ["N", 0.5, 0.0, 0.067], ["N", 0.6667, 0.3333, 0.067], ["N", 0.8333, 0.6667, 0.067], ["N", 0.8333, 0.1667, 0.067], ["Ga", 0.0, 0.5, 0.1075], ["Ga", 0.1667, 0.8333, 0.1075], ["Ga", 0.0, 0.0, 0.1075], ["Ga", 0.1667, 0.3333, 0.1075], ["Ga", 0.3333, 0.6667, 0.1075], ["Ga", 0.3333, 0.1667, 0.1075], ["Ga", 0.5, 0.5, 0.1075], ["Ga", 0.6667, 0.8333, 0.1075], ["Ga", 0.5, 0.0, 0.1075], ["Ga", 0.6667, 0.3333, 0.1075], ["Ga", 0.8333, 0.6667, 0.1075], ["Ga", 0.8333, 0.1667, 0.1075], ["N", 0.1667, 0.6667, 0.1208], ["N", 0.3333, 1.0, 0.1208], ["N", 0.1667, 0.1667, 0.1208], ["N", 0.3333, 0.5, 0.1208], ["N", 0.5, 0.8333, 0.1208], ["N", 0.5, 0.3333, 0.1208], ["N", 0.6667, 0.6667, 0.1208], ["N", 0.8333, 1.0, 0.1208], ["N", 0.6667, 0.1667, 0.1208], ["N", 0.8333, 0.5, 0.1208], ["N", 0.0, 0.8333, 0.1208], ["N", 1.0, 0.3333, 0.1208], ["Ga", 0.1667, 0.6667, 0.1613], ["Ga", 0.3333, 1.0, 0.1613], ["Ga", 0.1667, 0.1667, 0.1613], ["Ga", 0.3333, 0.5, 0.1613], ["Ga", 0.5, 0.8333, 0.1613], ["Ga", 0.5, 0.3333, 0.1613], ["Ga", 0.6667, 0.6667, 0.1613], ["Ga", 0.8333, 1.0, 0.1613], ["Ga", 0.6667, 0.1667, 0.1613], ["Ga", 0.8333, 0.5, 0.1613], ["Ga", 0.0, 0.8333, 0.1613], ["Ga", 1.0, 0.3333, 0.1613], ["N", 0.0, 0.5, 0.1745], ["N", 0.1667, 0.8333, 0.1745], ["N", 0.0, 0.0, 0.1745], ["N", 0.1667, 0.3333, 0.1745], ["N", 0.3333, 0.6667, 0.1745], ["N", 0.3333, 0.1667, 0.1745], ["N", 0.5, 0.5, 0.1745], ["N", 0.6667, 0.8333, 0.1745], ["N", 0.5, 0.0, 0.1745], ["N", 0.6667, 0.3333, 0.1745], ["N", 0.8333, 0.6667, 0.1745], ["N", 0.8333, 0.1667, 0.1745], ["Ga", 0.0, 0.5, 0.2151], ["Ga", 0.1667, 0.8333, 0.2151], ["Ga", 0.0, 0.0, 0.2151], ["Ga", 0.1667, 0.3333, 0.2151], ["Ga", 0.3333, 0.6667, 0.2151], ["Ga", 0.3333, 0.1667, 0.2151], ["Ga", 0.5, 0.5, 0.2151], ["Ga", 0.6667, 0.8333, 0.2151], ["Ga", 0.5, 0.0, 0.2151], ["Ga", 0.6667, 0.3333, 0.2151], ["Ga", 0.8333, 0.6667, 0.2151], ["Ga", 0.8333, 0.1667, 0.2151], ["N", 0.1667, 0.6667, 0.2283], ["N", 0.3333, 1.0, 0.2283], ["N", 0.1667, 0.1667, 0.2283], ["N", 0.3333, 0.5, 0.2283], ["N", 0.5, 0.8333, 0.2283], ["N", 0.5, 0.3333, 0.2283], ["N", 0.6667, 0.6667, 0.2283], ["N", 0.8333, 1.0, 0.2283], ["N", 0.6667, 0.1667, 0.2283], ["N", 0.8333, 0.5, 0.2283], ["N", 0.0, 0.8333, 0.2283], ["N", 1.0, 0.3333, 0.2283], ["H", 0.3333, 1.0, 0.2494], ["H", 0.1667, 0.1667, 0.2494], ["H", 0.3333, 0.5, 0.2494], ["H", 0.5, 0.8333, 0.2494], ["H", 0.6667, 0.6667, 0.2494], ["H", 0.6667, 0.1667, 0.2494], ["H", 0.8333, 0.5, 0.2494], ["H", 0.0, 0.8333, 0.2494], ["H", 1.0, 0.3333, 0.2494], ["O", 0.6042, 0.8084, 0.6202], ["Si", 0.9833, 0.2512, 0.6902], ["O", 0.0865, 0.3796, 0.8755], ["O", 0.893, 0.9576, 0.9198], ["O", 0.1683, 0.6551, 0.7393], ["O", 0.5928, 0.5003, 0.8762], ["O", 0.9388, 0.9819, 0.8171], ["O", 0.8761, 0.151, 0.6197], ["O", 0.9528, 0.693, 0.7228], ["O", 0.6927, 0.5184, 0.6995], ["O", 0.9324, 0.4558, 0.7162], ["O", 0.6605, 0.6404, 0.9206], ["O", 0.9392, 0.1017, 0.6746], ["Si", 0.4967, 0.239, 0.9398], ["O", 0.456, 0.2946, 0.8372], ["Si", 0.563, 0.4543, 0.8444], ["O", 0.1619, 0.9805, 0.8295], ["Si", 0.5789, 0.1886, 0.7192], ["Si", 0.7866, 0.6326, 0.723], ["O", 0.3641, 0.6826, 0.8155], ["O", 0.5135, 0.3667, 0.9221], ["O", 0.4679, 0.5236, 0.8314], ["O", 0.5453, 0.883, 0.902], ["O", 0.6777, 0.0073, 0.6581], ["Si", 0.8369, 0.1254, 0.6515], ["Si", 0.0461, 0.3028, 0.8461], ["Si", 0.3435, 0.9072, 0.6346], ["O", 0.5212, 0.9557, 0.962], ["O", 0.4444, 0.4555, 0.6176], ["O", 0.8034, 0.6551, 0.9645], ["O", 0.7142, 0.5206, 0.7501], ["La", 0.1776, 0.6276, 0.8571], ["La", 0.7627, 0.4332, 0.7948], ["O", 0.8341, 0.9282, 0.7695], ["O", 0.4556, 0.4775, 0.7346], ["La", 0.2091, 0.2891, 0.7341], ["O", 0.2857, 0.9091, 0.7906], ["O", 0.9401, 0.3903, 0.7691], ["Si", 0.6724, 0.404, 0.6767], ["O", 0.8157, 0.4818, 0.6597], ["La", 0.331, 0.8588, 0.9282], ["O", 0.387, 0.5068, 0.9054], ["Si", 0.8194, 0.4964, 0.6262], ["O", 0.3518, 0.1938, 0.9611], ["La", 0.1412, 0.5435, 0.6506], ["O", 0.8273, 0.6402, 0.6173], ["O", 0.832, 0.3685, 0.9182], ["Si", 0.8108, 0.3329, 0.9497], ["Si", 0.6841, 0.8776, 0.7837], ["O", 0.1469, 0.637, 0.9062], ["Si", 0.6629, 0.6564, 0.954], ["O", 0.0817, 0.8689, 0.9088], ["Si", 0.415, 0.3288, 0.637], ["O", 0.3567, 0.8397, 0.8674], ["O", 0.5688, 0.859, 0.761], ["Si", 0.0543, 0.6257, 0.7155], ["O", 0.6714, 0.2092, 0.8117], ["O", 0.2426, 0.4116, 0.7699], ["O", 0.6775, 0.8048, 0.9637], ["O", 0.2925, 0.6308, 0.9588], ["La", 0.7175, 0.9917, 0.9324], ["O", 0.5104, 0.3464, 0.7784], ["O", 0.4787, 0.0148, 0.6173], ["O", 0.2153, 0.7889, 0.6162], ["Si", 0.9811, 0.9707, 0.7845], ["Si", 0.5024, 0.6834, 0.8255], ["O", 0.8953, 0.2849, 0.6668], ["La", 0.1836, 0.4602, 0.9244], ["O", 0.2631, 0.2307, 0.6541], ["O", 0.0777, 0.0187, 0.9664], ["O", 0.6458, 0.3029, 0.9612], ["O", 0.008, 0.9911, 0.8721], ["O", 0.5576, 0.7431, 0.6746], ["Si", 0.5183, 0.8831, 0.8692], ["O", 0.7127, 0.5216, 0.8296], ["O", 0.4911, 0.0279, 0.7265], ["Si", 0.0337, 0.9832, 0.9054], ["O", 0.1199, 0.6619, 0.6853], ["Si", 0.2218, 0.0847, 0.6369], ["O", 0.964, 0.4975, 0.6175], ["O", 0.1452, 0.3682, 0.6923], ["O", 0.2736, 0.9867, 0.652], ["O", 0.6835, 0.3559, 0.6155], ["Si", 0.5641, 0.8434, 0.6498], ["La", 0.5278, 0.7169, 0.7186], ["Si", 0.1392, 0.8547, 0.8065], ["O", 0.2145, 0.5052, 0.6081], ["O", 0.9319, 0.2268, 0.7236], ["O", 0.1415, 0.789, 0.9603], ["O", 0.3998, 0.818, 0.6525], ["La", 0.179, 0.5768, 0.7824], ["O", 0.7373, 0.7443, 0.7252], ["La", 0.3079, 0.3, 0.8055], ["O", 0.9375, 0.4715, 0.9649], ["Si", 0.8831, 0.3324, 0.7387], ["O", 0.4677, 0.1048, 0.9238], ["O", 0.627, 0.7383, 0.8023], ["Si", 0.0555, 0.0323, 0.8412], ["Si", 0.5281, 0.5022, 0.9057], ["O", 0.7109, 0.2469, 0.7425], ["O", 0.4903, 0.2659, 0.7286], ["O", 0.0859, 0.6986, 0.8186], ["Si", 0.5426, 0.4091, 0.7472], ["O", 0.364, 0.1862, 0.6161], ["O", 0.0811, 0.0091, 0.6196], ["Si", 0.7209, 0.1154, 0.8288], ["O", 0.1113, 0.4263, 0.8235], ["O", 0.532, 0.3664, 0.6601], ["La", 0.9602, 0.6513, 0.9279], ["O", 0.6896, 0.999, 0.8042], ["O", 0.555, 0.7721, 0.854], ["La", 0.5018, 0.0256, 0.7748], ["O", 0.8798, 0.1991, 0.84], ["O", 0.1753, 0.2934, 0.962], ["O", 0.0161, 0.8436, 0.7855], ["O", 0.8225, 0.2008, 0.9622], ["O", 0.1635, 0.1388, 0.9178], ["O", 0.5223, 0.5264, 0.9658], ["O", 0.6469, 0.2565, 0.6898], ["Si", 0.1863, 0.159, 0.9509], ["O", 0.1128, 0.112, 0.7725], ["O", 0.1236, 0.205, 0.8409], ["O", 0.6235, 0.0347, 0.8551]]}, "structure_after_r2scan": {"lattice_angstrom": [[9.567, 5.524, 0.0], [-9.567, 5.524, 0.0], [0.0, 0.0, 48.307]], "sites_fractional": [["Ga", 0.9984, 0.5, 0.5792], ["Ga", 0.1692, 0.8284, 0.5804], ["Ga", 0.0124, 0.0062, 0.5835], ["Ga", 0.1761, 0.3591, 0.581], ["Ga", 0.3209, 0.6517, 0.5805], ["Ga", 0.3384, 0.173, 0.5773], ["Ga", 0.5004, 0.4988, 0.5802], ["Ga", 0.6582, 0.8315, 0.5827], ["Ga", 0.497, 0.0007, 0.5802], ["Ga", 0.6688, 0.333, 0.5784], ["Ga", 0.834, 0.6695, 0.5795], ["Ga", 0.8378, 0.1638, 0.583], ["N", 0.1634, 0.6631, 0.5658], ["N", 0.3298, 0.0013, 0.5666], ["N", 0.1702, 0.1802, 0.5691], ["N", 0.3436, 0.5039, 0.5644], ["N", 0.4902, 0.8287, 0.5683], ["N", 0.5046, 0.336, 0.5658], ["N", 0.6654, 0.6694, 0.5684], ["N", 0.836, 0.9953, 0.5702], ["N", 0.6709, 0.1637, 0.5683], ["N", 0.834, 0.5022, 0.5654], ["N", 0.0052, 0.8376, 0.5685], ["N", 0.9977, 0.3314, 0.5679], ["Ga", 0.1665, 0.6662, 0.5264], ["Ga", 0.3326, 0.9994, 0.5266], ["Ga", 0.1662, 0.169, 0.5278], ["Ga", 0.3346, 0.5005, 0.5257], ["Ga", 0.4981, 0.8318, 0.5278], ["Ga", 0.5011, 0.3347, 0.5262], ["Ga", 0.6659, 0.6671, 0.5277], ["Ga", 0.8337, 0.9989, 0.5286], ["Ga", 0.6679, 0.1661, 0.5275], ["Ga", 0.8338, 0.5006, 0.5262], ["Ga", 0.0011, 0.8343, 0.5277], ["Ga", 0.9994, 0.3327, 0.5274], ["N", 0.0, 0.5, 0.5138], ["N", 0.1667, 0.8333, 0.5138], ["N", 0.0, 0.0, 0.5138], ["N", 0.1667, 0.3333, 0.5138], ["N", 0.3333, 0.6667, 0.5138], ["N", 0.3333, 0.1667, 0.5138], ["N", 0.5, 0.5, 0.5138], ["N", 0.6667, 0.8333, 0.5138], ["N", 0.5, 0.0, 0.5138], ["N", 0.6667, 0.3333, 0.5138], ["N", 0.8333, 0.6667, 0.5138], ["N", 0.8333, 0.1667, 0.5138], ["Ga", 0.0, 0.5, 0.4733], ["Ga", 0.1667, 0.8333, 0.4733], ["Ga", 0.0, 0.0, 0.4733], ["Ga", 0.1667, 0.3333, 0.4733], ["Ga", 0.3333, 0.6667, 0.4733], ["Ga", 0.3333, 0.1667, 0.4733], ["Ga", 0.5, 0.5, 0.4733], ["Ga", 0.6667, 0.8333, 0.4733], ["Ga", 0.5, 0.0, 0.4733], ["Ga", 0.6667, 0.3333, 0.4733], ["Ga", 0.8333, 0.6667, 0.4733], ["Ga", 0.8333, 0.1667, 0.4733], ["N", 0.1667, 0.6667, 0.46], ["N", 0.3333, 1.0, 0.46], ["N", 0.1667, 0.1667, 0.46], ["N", 0.3333, 0.5, 0.46], ["N", 0.5, 0.8333, 0.46], ["N", 0.5, 0.3333, 0.46], ["N", 0.6667, 0.6667, 0.46], ["N", 0.8333, 1.0, 0.46], ["N", 0.6667, 0.1667, 0.46], ["N", 0.8333, 0.5, 0.46], ["N", 0.0, 0.8333, 0.46], ["N", 1.0, 0.3333, 0.46], ["Ga", 0.1667, 0.6667, 0.4195], ["Ga", 0.3333, 1.0, 0.4195], ["Ga", 0.1667, 0.1667, 0.4195], ["Ga", 0.3333, 0.5, 0.4195], ["Ga", 0.5, 0.8333, 0.4195], ["Ga", 0.5, 0.3333, 0.4195], ["Ga", 0.6667, 0.6667, 0.4195], ["Ga", 0.8333, 1.0, 0.4195], ["Ga", 0.6667, 0.1667, 0.4195], ["Ga", 0.8333, 0.5, 0.4195], ["Ga", 0.0, 0.8333, 0.4195], ["Ga", 1.0, 0.3333, 0.4195], ["N", 0.0, 0.5, 0.4063], ["N", 0.1667, 0.8333, 0.4063], ["N", 0.0, 0.0, 0.4063], ["N", 0.1667, 0.3333, 0.4063], ["N", 0.3333, 0.6667, 0.4063], ["N", 0.3333, 0.1667, 0.4063], ["N", 0.5, 0.5, 0.4063], ["N", 0.6667, 0.8333, 0.4063], ["N", 0.5, 0.0, 0.4063], ["N", 0.6667, 0.3333, 0.4063], ["N", 0.8333, 0.6667, 0.4063], ["N", 0.8333, 0.1667, 0.4063], ["Ga", 0.0, 0.5, 0.3658], ["Ga", 0.1667, 0.8333, 0.3658], ["Ga", 0.0, 0.0, 0.3658], ["Ga", 0.1667, 0.3333, 0.3658], ["Ga", 0.3333, 0.6667, 0.3658], ["Ga", 0.3333, 0.1667, 0.3658], ["Ga", 0.5, 0.5, 0.3658], ["Ga", 0.6667, 0.8333, 0.3658], ["Ga", 0.5, 0.0, 0.3658], ["Ga", 0.6667, 0.3333, 0.3658], ["Ga", 0.8333, 0.6667, 0.3658], ["Ga", 0.8333, 0.1667, 0.3658], ["N", 0.1667, 0.6667, 0.3525], ["N", 0.3333, 1.0, 0.3525], ["N", 0.1667, 0.1667, 0.3525], ["N", 0.3333, 0.5, 0.3525], ["N", 0.5, 0.8333, 0.3525], ["N", 0.5, 0.3333, 0.3525], ["N", 0.6667, 0.6667, 0.3525], ["N", 0.8333, 1.0, 0.3525], ["N", 0.6667, 0.1667, 0.3525], ["N", 0.8333, 0.5, 0.3525], ["N", 0.0, 0.8333, 0.3525], ["N", 1.0, 0.3333, 0.3525], ["H", 0.3333, 1.0, 0.3314], ["H", 0.1667, 0.1667, 0.3314], ["H", 0.3333, 0.5, 0.3314], ["H", 0.5, 0.8333, 0.3314], ["H", 0.6667, 0.6667, 0.3314], ["H", 0.6667, 0.1667, 0.3314], ["H", 0.8333, 0.5, 0.3314], ["H", 0.0, 0.8333, 0.3314], ["H", 1.0, 0.3333, 0.3314], ["Ga", 0.9982, 0.5016, 0.0013], ["Ga", 0.1632, 0.8279, 0.9968], ["Ga", 0.0057, 0.0001, 0.0013], ["Ga", 0.1693, 0.3318, 0.0005], ["Ga", 0.3289, 0.6627, 0.9959], ["Ga", 0.3342, 0.1648, 0.0025], ["Ga", 0.4989, 0.5021, 0.003], ["Ga", 0.6634, 0.8293, 0.0021], ["Ga", 0.5019, 0.9916, 0.9975], ["Ga", 0.6613, 0.3312, 0.0025], ["Ga", 0.8322, 0.6655, 0.0028], ["Ga", 0.8326, 0.1734, 0.9999], ["N", 0.1655, 0.6652, 0.0129], ["N", 0.3341, 0.9962, 0.0114], ["N", 0.1704, 0.1683, 0.015], ["N", 0.3304, 0.4993, 0.0133], ["N", 0.4954, 0.8253, 0.0133], ["N", 0.4981, 0.3326, 0.0143], ["N", 0.6679, 0.6674, 0.0159], ["N", 0.8352, 0.0042, 0.0113], ["N", 0.6636, 0.1645, 0.0133], ["N", 0.8284, 0.4965, 0.0146], ["N", 0.0008, 0.8317, 0.0136], ["N", 0.0022, 0.3339, 0.0127], ["Ga", 0.1677, 0.6672, 0.053], ["Ga", 0.3333, 0.998, 0.0527], ["Ga", 0.1674, 0.1676, 0.0547], ["Ga", 0.3323, 0.5011, 0.0535], ["Ga", 0.4979, 0.8314, 0.0533], ["Ga", 0.4998, 0.3334, 0.0546], ["Ga", 0.6671, 0.6671, 0.0551], ["Ga", 0.8337, 0.0009, 0.0532], ["Ga", 0.6655, 0.1652, 0.0537], ["Ga", 0.8329, 0.4997, 0.0546], ["Ga", 0.0013, 0.8331, 0.0537], ["Ga", 0.0007, 0.3336, 0.0536], ["N", 0.0, 0.5, 0.067], ["N", 0.1667, 0.8333, 0.067], ["N", 0.0, 0.0, 0.067], ["N", 0.1667, 0.3333, 0.067], ["N", 0.3333, 0.6667, 0.067], ["N", 0.3333, 0.1667, 0.067], ["N", 0.5, 0.5, 0.067], ["N", 0.6667, 0.8333, 0.067], ["N", 0.5, 0.0, 0.067], ["N", 0.6667, 0.3333, 0.067], ["N", 0.8333, 0.6667, 0.067], ["N", 0.8333, 0.1667, 0.067], ["Ga", 0.0, 0.5, 0.1075], ["Ga", 0.1667, 0.8333, 0.1075], ["Ga", 0.0, 0.0, 0.1075], ["Ga", 0.1667, 0.3333, 0.1075], ["Ga", 0.3333, 0.6667, 0.1075], ["Ga", 0.3333, 0.1667, 0.1075], ["Ga", 0.5, 0.5, 0.1075], ["Ga", 0.6667, 0.8333, 0.1075], ["Ga", 0.5, 0.0, 0.1075], ["Ga", 0.6667, 0.3333, 0.1075], ["Ga", 0.8333, 0.6667, 0.1075], ["Ga", 0.8333, 0.1667, 0.1075], ["N", 0.1667, 0.6667, 0.1208], ["N", 0.3333, 1.0, 0.1208], ["N", 0.1667, 0.1667, 0.1208], ["N", 0.3333, 0.5, 0.1208], ["N", 0.5, 0.8333, 0.1208], ["N", 0.5, 0.3333, 0.1208], ["N", 0.6667, 0.6667, 0.1208], ["N", 0.8333, 1.0, 0.1208], ["N", 0.6667, 0.1667, 0.1208], ["N", 0.8333, 0.5, 0.1208], ["N", 0.0, 0.8333, 0.1208], ["N", 1.0, 0.3333, 0.1208], ["Ga", 0.1667, 0.6667, 0.1613], ["Ga", 0.3333, 1.0, 0.1613], ["Ga", 0.1667, 0.1667, 0.1613], ["Ga", 0.3333, 0.5, 0.1613], ["Ga", 0.5, 0.8333, 0.1613], ["Ga", 0.5, 0.3333, 0.1613], ["Ga", 0.6667, 0.6667, 0.1613], ["Ga", 0.8333, 1.0, 0.1613], ["Ga", 0.6667, 0.1667, 0.1613], ["Ga", 0.8333, 0.5, 0.1613], ["Ga", 0.0, 0.8333, 0.1613], ["Ga", 1.0, 0.3333, 0.1613], ["N", 0.0, 0.5, 0.1745], ["N", 0.1667, 0.8333, 0.1745], ["N", 0.0, 0.0, 0.1745], ["N", 0.1667, 0.3333, 0.1745], ["N", 0.3333, 0.6667, 0.1745], ["N", 0.3333, 0.1667, 0.1745], ["N", 0.5, 0.5, 0.1745], ["N", 0.6667, 0.8333, 0.1745], ["N", 0.5, 0.0, 0.1745], ["N", 0.6667, 0.3333, 0.1745], ["N", 0.8333, 0.6667, 0.1745], ["N", 0.8333, 0.1667, 0.1745], ["Ga", 0.0, 0.5, 0.2151], ["Ga", 0.1667, 0.8333, 0.2151], ["Ga", 0.0, 0.0, 0.2151], ["Ga", 0.1667, 0.3333, 0.2151], ["Ga", 0.3333, 0.6667, 0.2151], ["Ga", 0.3333, 0.1667, 0.2151], ["Ga", 0.5, 0.5, 0.2151], ["Ga", 0.6667, 0.8333, 0.2151], ["Ga", 0.5, 0.0, 0.2151], ["Ga", 0.6667, 0.3333, 0.2151], ["Ga", 0.8333, 0.6667, 0.2151], ["Ga", 0.8333, 0.1667, 0.2151], ["N", 0.1667, 0.6667, 0.2283], ["N", 0.3333, 1.0, 0.2283], ["N", 0.1667, 0.1667, 0.2283], ["N", 0.3333, 0.5, 0.2283], ["N", 0.5, 0.8333, 0.2283], ["N", 0.5, 0.3333, 0.2283], ["N", 0.6667, 0.6667, 0.2283], ["N", 0.8333, 1.0, 0.2283], ["N", 0.6667, 0.1667, 0.2283], ["N", 0.8333, 0.5, 0.2283], ["N", 0.0, 0.8333, 0.2283], ["N", 1.0, 0.3333, 0.2283], ["H", 0.3333, 1.0, 0.2494], ["H", 0.1667, 0.1667, 0.2494], ["H", 0.3333, 0.5, 0.2494], ["H", 0.5, 0.8333, 0.2494], ["H", 0.6667, 0.6667, 0.2494], ["H", 0.6667, 0.1667, 0.2494], ["H", 0.8333, 0.5, 0.2494], ["H", 0.0, 0.8333, 0.2494], ["H", 1.0, 0.3333, 0.2494], ["O", 0.6077, 0.8217, 0.619], ["Si", 0.9698, 0.2565, 0.6924], ["O", 0.0986, 0.4045, 0.8761], ["O", 0.899, 0.9512, 0.9198], ["O", 0.1803, 0.6868, 0.7385], ["O", 0.6012, 0.5024, 0.8768], ["O", 0.9642, 0.0155, 0.8173], ["O", 0.8755, 0.1567, 0.6206], ["O", 0.9735, 0.7297, 0.7195], ["O", 0.7106, 0.5589, 0.6978], ["O", 0.9419, 0.4853, 0.7163], ["O", 0.6653, 0.6455, 0.9209], ["O", 0.9265, 0.1063, 0.677], ["Si", 0.4956, 0.2503, 0.94], ["O", 0.4711, 0.3269, 0.8334], ["Si", 0.5806, 0.4801, 0.8441], ["O", 0.1766, 0.996, 0.8315], ["Si", 0.5825, 0.2371, 0.723], ["Si", 0.8093, 0.6774, 0.7203], ["O", 0.3844, 0.7082, 0.815], ["O", 0.5009, 0.3729, 0.9223], ["O", 0.4971, 0.5645, 0.8335], ["O", 0.5727, 0.9264, 0.9009], ["O", 0.6719, 0.0148, 0.6582], ["Si", 0.8327, 0.1331, 0.6524], ["Si", 0.0664, 0.3259, 0.847], ["Si", 0.3422, 0.9126, 0.6346], ["O", 0.5265, 0.9651, 0.9616], ["O", 0.4483, 0.4631, 0.6171], ["O", 0.8083, 0.6582, 0.9646], ["O", 0.7346, 0.5757, 0.7486], ["La", 0.1972, 0.6517, 0.8568], ["La", 0.7741, 0.4734, 0.7936], ["O", 0.8609, 0.9636, 0.7696], ["O", 0.4789, 0.5426, 0.7334], ["La", 0.2388, 0.3213, 0.7325], ["O", 0.3004, 0.9228, 0.7923], ["O", 0.9535, 0.4277, 0.7692], ["Si", 0.6807, 0.4318, 0.6775], ["O", 0.82, 0.4929, 0.6593], ["La", 0.342, 0.8773, 0.9267], ["O", 0.399, 0.5306, 0.9031], ["Si", 0.8192, 0.5024, 0.626], ["O", 0.3504, 0.1996, 0.9616], ["La", 0.133, 0.5408, 0.6511], ["O", 0.8295, 0.6465, 0.6167], ["O", 0.8293, 0.3903, 0.9182], ["Si", 0.8113, 0.3451, 0.9492], ["Si", 0.7119, 0.9177, 0.7839], ["O", 0.158, 0.6521, 0.9059], ["Si", 0.6663, 0.6567, 0.9542], ["O", 0.1007, 0.8832, 0.9077], ["Si", 0.4215, 0.3396, 0.6372], ["O", 0.374, 0.8647, 0.8678], ["O", 0.5988, 0.905, 0.761], ["Si", 0.0676, 0.6533, 0.7143], ["O", 0.6957, 0.2481, 0.8107], ["O", 0.2525, 0.4456, 0.7669], ["O", 0.6774, 0.8034, 0.9642], ["O", 0.3, 0.637, 0.9591], ["La", 0.7294, 0.9936, 0.9339], ["O", 0.5273, 0.4173, 0.7786], ["O", 0.476, 0.02, 0.6169], ["O", 0.2135, 0.7957, 0.6161], ["Si", 0.0083, 0.0074, 0.7849], ["Si", 0.5278, 0.7204, 0.8254], ["O", 0.8914, 0.2935, 0.6671], ["La", 0.1966, 0.4755, 0.9243], ["O", 0.2694, 0.2409, 0.6544], ["O", 0.0749, 0.0258, 0.9661], ["O", 0.6454, 0.3128, 0.9611], ["O", 0.016, 0.0043, 0.8723], ["O", 0.5593, 0.7467, 0.6722], ["Si", 0.5398, 0.9228, 0.8684], ["O", 0.7351, 0.5527, 0.8312], ["O", 0.4889, 0.0782, 0.7311], ["Si", 0.0435, 0.9906, 0.9051], ["O", 0.1323, 0.6783, 0.6839], ["Si", 0.2265, 0.0944, 0.6372], ["O", 0.9612, 0.499, 0.617], ["O", 0.1339, 0.3686, 0.6941], ["O", 0.2757, 0.9945, 0.6522], ["O", 0.6812, 0.363, 0.6155], ["Si", 0.5636, 0.8505, 0.6487], ["La", 0.5649, 0.777, 0.7168], ["Si", 0.1544, 0.877, 0.8075], ["O", 0.2145, 0.5079, 0.6085], ["O", 0.9092, 0.242, 0.7245], ["O", 0.1512, 0.8009, 0.9599], ["O", 0.4001, 0.8242, 0.6519], ["La", 0.1944, 0.6104, 0.7811], ["O", 0.7724, 0.7983, 0.7208], ["La", 0.3168, 0.3538, 0.8062], ["O", 0.9413, 0.48, 0.9647], ["Si", 0.8872, 0.3651, 0.7395], ["O", 0.4677, 0.1185, 0.9235], ["O", 0.6498, 0.7748, 0.8017], ["Si", 0.0751, 0.0551, 0.8422], ["Si", 0.5323, 0.512, 0.9051], ["O", 0.7161, 0.2971, 0.7456], ["O", 0.5012, 0.3254, 0.7294], ["O", 0.0952, 0.7172, 0.8186], ["Si", 0.562, 0.474, 0.7473], ["O", 0.3686, 0.1956, 0.6164], ["O", 0.0867, 0.0205, 0.6196], ["Si", 0.7424, 0.1545, 0.8285], ["O", 0.1459, 0.4459, 0.8237], ["O", 0.5379, 0.3872, 0.6608], ["La", 0.9701, 0.6643, 0.9277], ["O", 0.7172, 0.0371, 0.8047], ["O", 0.5827, 0.8179, 0.8528], ["La", 0.5185, 0.0559, 0.7776], ["O", 0.9, 0.2311, 0.8403], ["O", 0.1746, 0.3006, 0.9619], ["O", 0.0411, 0.8781, 0.7854], ["O", 0.8236, 0.2112, 0.9609], ["O", 0.1665, 0.1481, 0.9179], ["O", 0.5267, 0.526, 0.9661], ["O", 0.6519, 0.2882, 0.693], ["Si", 0.1864, 0.1662, 0.9511], ["O", 0.1403, 0.1503, 0.7735], ["O", 0.1432, 0.2273, 0.8438], ["O", 0.6337, 0.0746, 0.8534]]}, "definitions": "The barrier for holes is the channel's valence edge less the insulator's, and that for electrons is the insulator's conduction edge less the channel's. By our own rule, the glass's valence edge passes over one filled level for every 20 anions, which in oxides usually puts it 0.2 to 0.7 eV under the highest, and with nitrogen can put it further. Its conduction edge passes over up to as many empty levels that are spread over fewer than ten atoms.", "run_times": ["r²SCAN and HSE06 on the channel's crystal (4 atoms): 11 s on 16 vCPUs (Intel Xeon).", "melt, quench and vibrations of the glass with PET-MAD, 6 runs (114 atoms): 1,766 to 1,977 s each on 4 vCPUs (AMD EPYC).", "r²SCAN relaxation of the glass in the DFT code, 6 runs (114 atoms): 134 to 541 s each on 16 vCPUs (AMD EPYC, Intel Xeon).", "levels of the glass in the DFT code, once with HSE06 and twice with dielectric-dependent PBE0, 6 runs (114 atoms): 305 to 503 s each on 16 vCPUs (AMD EPYC, Intel Xeon).", "melt and quench of the insulator on the channel with PET-MAD, 10 runs (291 atoms): 707 to 1,749 s each on 16 vCPUs (AMD EPYC, Intel Xeon).", "r²SCAN relaxation of the stack in the DFT code, 10 runs (381 atoms): 440 to 831 s each on 16 vCPUs (AMD EPYC, Intel Xeon)."]}